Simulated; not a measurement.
{"formula": "Ti4Ir3", "space_group": "P-1", "property": "orbital make-up of the electronic states", "method": {"name": "r²SCAN, with Löwdin's projections of the states", "program": "our DFT code", "known_error": "In our tests on 61 crystals, our DFT code and VASP agreed within 0.05 eV on a centre and 1 point on a share nine times in ten, but another choice of orbitals often changes a share by 10 to 60% of itself, and typically moves a centre by 0.1 eV, or by 0.3 for an early metal's d and 0.7 for a metal's p."}, "notes": ["Our DFT code projects the states on free atoms' orbitals, made orthogonal by Löwdin's method, and our own script averages over energy, so counts and shares are approximate.", "A shell's centre is the mean energy of the middle 80% of its filled states, over all its element's atoms, and its marks are the means around their 10% and 90% points. Its count includes its share of the bonds, so a formally empty shell has one too.", "Energies are from the Fermi level, and states are counted down to −12 eV, or −17 for Ti 3d. A shell may have gaps between its marks, so its centre is a mean and needn't be a level. Weight in a distant band can pull a mark far out, and the centre too.", "Densities of states are of both spins, and are converged to about 5%, except beside narrow peaks and in dips. Those at the Fermi level are averaged over about 0.1 eV, so beside a steep edge they take in its tail.", "The rest of the states lies in shells that aren't named, such as most elements' outer s, or in no orbital, as between the atoms. Most metals' empty p shells aren't projected on, so their neighbours' counts and shares take in part of that weight.", "These states are calculated without spin–orbit coupling, which would split Ir 5d."], "structure": {"cell": {"a": 5.37, "b": 6.81, "c": 6.872, "alpha": 113.33, "beta": 102.47, "gamma": 104.39}, "sites": [["Ti", "1a", 0, 0, 0], ["Ti", "1d", 0.5, 0, 0], ["Ti", "2i", 0.0699, 0.28, 0.432], ["Ti", "2i", 0.198, 0.8639, 0.2944], ["Ti", "2i", 0.3509, 0.4311, 0.1447], ["Ir", "2i", 0.1397, 0.5681, 0.8537], ["Ir", "2i", 0.3189, 0.1562, 0.7311], ["Ir", "2i", 0.433, 0.7153, 0.577]], "relaxed_in": "r²SCAN", "starting_structure": "a calculated one from the Alexandria database"}, "values": {"filled_shells": {"Ti 3d": {"electrons_per_atom": 2.9, "centre_eV": -2.51, "lower_mark_eV": -5.2, "upper_mark_eV": -0.3}, "Ir 5d": {"electrons_per_atom": 8.0, "centre_eV": -3.86, "lower_mark_eV": -5.4, "upper_mark_eV": -2.2}}, "states_at_the_fermi_level_per_eV_per_atom": 0.54, "mean_states_per_eV_per_atom_in_ranges_from_the_fermi_level": {"−1.5 to 0 eV": 0.57, "−0.3 to 0 eV": 0.67, "0 to 0.3 eV": 0.6, "0 to 1.5 eV": 1.37}, "shares_at_the_fermi_level_percent": {"Ti 3d": 70, "Ir 5d": 17, "the rest": 13}, "states_at_the_fermi_level_per_eV_per_atom_of_its_element": {"Ti 3d": 0.66, "Ir 5d": 0.22}}, "ground_state": {"method": "r²SCAN", "program": "our DFT code", "energy_above_hull_meV_per_atom": 22, "magnetic_order": "none"}, "notes_on_the_results": {"notes": ["Within 1.5 eV of the Fermi level the density of states, per eV and atom and averaged over about 0.1 eV, is highest (1.79) at the upper end of that range. Within 1.5 eV of the Fermi level it is lowest (0.27) at −1.00 eV."]}, "run_times": {"this_property": ["Our DFT code, r²SCAN single point with density of states (14 atoms, 252 k-points, 1,848-point k-mesh for the density of states): 97 s on 16 vCPUs (AMD EPYC)."]}}